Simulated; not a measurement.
{"formula": "Hf2Ga3", "space_group": "Fdd2", "property": "dilute substitutional solute", "of": {"solute": "Si"}, "method": {"name": "r²SCAN supercell, relaxed in a fixed cell and corrected for its strain", "program": "dft", "known_error": "In pure non-magnetic metals, plain r²SCAN missed 22 measured heats of solution by 0.13 eV on average and up to 0.5, 32 changes of volume by 0.6 Å³ and up to 3.8, with transition metals' the worst, and 18 bindings with a vacancy by 0.07 eV and up to 0.2, and all three heats at saturation were 0.3 to 0.7 eV too high; no compound was checked."}, "notes": ["One atom of Si took the place of one of Ga or Hf in a supercell of 60 atoms that repeats every 9.4 Å, and the atoms were relaxed in the fixed cell. Each of three unlike sites was calculated.", "An element's sites are numbered in the order in which the structure lists them.", "The values leave out spin–orbit coupling."], "structure": {"cell": {"a": 9.363, "b": 13.62, "c": 5.449}, "sites": [["Hf", "16b", 0.0689, 0.1977, 0], ["Ga", "8a", 0, 0, 0.1327], ["Ga", "16b", 0.0699, 0.1155, 0.5102]], "relaxed_in": "r²SCAN", "starting_structure": "a measured one from the Crystallography Open Database"}, "values": {"replaces": "Ga", "site": ["Ga", "16b", 0.0699, 0.1155, 0.5102], "heat_of_solution_from_its_element_eV": -0.6, "chemical_potential_of_the_replaced_atom_for_that_heat_from_its_element_eV": -0.39, "heat_of_solution_at_saturation_eV": 0.21, "change_of_volume_Å3_per_solute_atom": -2.8}, "ground_state": {"method": "r²SCAN", "program": "dft", "energy_above_hull_meV_per_atom": 0, "magnetic_order": "none"}, "notes_on_the_results": {"notes": ["Its heat of solution on Ga2 is −0.60 eV, counted from Si (space group Fd-3m), so dissolving it gives off heat. That is for the growth of the host that favours the solute most, with a chemical potential, counted from the element at 0 K, of −0.39 eV for Ga, in equilibrium with solid HfGa (structure by analogy). The heat would be −0.42 eV on Ga1 and 2.04 eV on Hf, in the growth that favours each. So those differences needn't be site preferences. The Si prefers the site of Ga2 to that of Hf by 2.91 eV where the host is grown poorest in Ga, and the site of Ga2 to that of Hf by 2.45 eV where it is poorest in Hf. At saturation the heat on Ga2 is 0.21 eV, with chemical potentials, counted from the elements at 0 K, of −0.62 eV for Si and −0.20 eV for Ga, in equilibrium with solid HfGa₂ from the Materials Project and solid Hf₂GaSi from Alexandria. That heat depends on how stable solid Hf₂GaSi really is, for which only a predicted structure was used. The higher the heat at saturation, the less dissolves.", "With the Si on Ga2, relaxing moves the nearest atoms: 4 Ga by 0.01 Å outwards; 6 Hf by 0.04 Å inwards. The Si ends 0.04 Å off the site, and as nearest neighbours has 4 Ga at 2.56 to 2.73 Å and 6 Hf at 2.80 to 2.93 Å. By the cell's stress and the host's bulk modulus, each atom of Si would shrink the crystal by 2.8 Å³, or 16% of a mean atom's volume. This state has no moments, and no run started with one on the solute.", "On Ga1 the Si would change the volume by −2.6 Å³, and has 4 Ga at 2.58 to 2.68 Å and 4 Hf at 2.71 to 2.79 Å. On Hf it would change the volume by +2.5 Å³, ends 0.86 Å off the site, and has 6 Ga at 2.51 to 2.99 Å and 2 Hf at 2.77 to 2.83 Å.", "No site between the atoms was calculated. Each cell was relaxed again after the Si had been pushed 0.3 Å off its place, so that no symmetry could hold it. That gained no more than 0.02 eV. A lower form may still have been missed. Zero-point motion and the entropy of vibrations are left out."]}, "run_times": {"this_property": ["Choice of a supercell: 3 s on 16 vCPUs (AMD EPYC).", "r²SCAN single point, 6 runs: from 14 s (10 atoms, 864 k-points) to 6.8 min (60 atoms, 144 k-points) on 16 vCPUs (AMD EPYC), summing to 16 min.", "r²SCAN relaxation in a fixed cell, 9 runs (60 atoms, 3×3×3 k-mesh): from 80 s (4 steps) to 3.5 min (8 steps) on 16 vCPUs (AMD EPYC), summing to 19 min.", "Together these used 9.5 vCPU-hours.", "Its runs, timed or not, include those on the perfect crystal, but not any shared ones behind its elements' energies and its competing phases."]}}